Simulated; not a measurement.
{"formula": "SrGeRuO5", "space_group": "C2/c", "property": "refractive index and optical absorption", "method": {"name": "r²SCAN by independent particles, moved to HSE06's gap, without excitons, local fields, phonons or spin–orbit coupling", "program": "dft", "known_error": "We have no test on magnets, and in our tests on 54 other crystals with direct gaps over 1.2 eV, it missed the refractive index measured below the gap by 3% on average."}, "notes": ["The onsets share the error of HSE06's gap. In our one test on a magnet of a 4d or 5d metal HSE06's gap was about 2 eV wider than the measured one, and in 44 magnetic insulators of 3d metals it missed by 0.7 eV on average.", "The remaining notes are on the crystal's structure and ground state.", "r²SCAN can choose the wrong magnetic order, or give one to a crystal that really has none."], "caution": "Some of these results are doubtful; see the notes after them.", "values": {"refractive_index_at_long_wavelengths": 2.34, "electronic_permittivity": 5.47, "refractive_index_at_589_nm": 2.67, "refractive_index_at_589_nm_by_polarisation": {"perpendicular to the bc plane": 2.11, "along b": 2.16, "along c": 3.51}, "birefringence_at_long_wavelengths": 0.844, "birefringence_at_589_nm": 1.398, "abbe_number": null, "onset_of_direct_absorption_at_1_per_μm_eV": 2.33, "onset_above_band_gap_eV": 0.32, "onset_of_direct_absorption_at_10_per_μm_eV": 2.83, "direct_absorption_at_589_nm_per_μm": 0.045, "efficiency_of_an_ideal_solar_cell_0.5_μm_thick_by_direct_absorption_percent": 14.2}, "structure": {"cell": {"a": 6.83, "b": 9.164, "c": 7.175, "beta": 113.78}, "sites": [["Sr", "4e", 0, 0.3362, 0.25], ["Ge", "4e", 0, 0.6902, 0.25], ["Ru", "4a", 0, 0, 0], ["O", "4e", 0, 0.0543, 0.25], ["O", "8f", 0.1064, 0.2061, 0.6067], ["O", "8f", 0.1878, 0.4298, 0.9231]], "relaxed_in": "r²SCAN", "starting_structure": "a calculated one from the Alexandria database"}, "ground_state": {"method": "r²SCAN", "program": "dft", "energy_above_hull_meV_per_atom": 18, "magnetic_order": "antiferromagnetic"}, "notes_on_the_results": {"notes": ["Every transition is moved up by 1.53 eV, which makes the least direct gap 2.00 eV, as in HSE06. That is also its band gap.", "The transition across r²SCAN's least direct gap is forbidden or nearly so: its Kane energy 2|p|²/m is under 0.01 eV. No transition at that point up to 3.0 eV higher has a mean Kane energy of 1 eV.", "Direct absorption that is under 1 per μm, but can still matter in a thick piece, begins at the least direct gap of 2.00 eV.", "Some polarisation reaches 1 per μm at 2.26 eV, and at 2.36 eV all of them do, a spread of 0.10 eV. The first polarisation lies at 25° from c and the last nearly perpendicular to the bc plane, 72° apart.", "Up to 9 eV, the mean ε₂, smoothed, has peaks of 12 at 3.0 eV, 2.8 at 5.4 eV and 4.4 at 6.7 eV.", "Light of 589 nm lies above the direct gap, so the index there is the real part of a complex one, which we haven't tested and which can change fast with the wavelength. The mean index rises by 0.3059 from 656 to 486 nm, for an Abbe number of 5.5, which doesn't count, since the crystal absorbs at or near those wavelengths.", "Sunlight (AM1.5G) offers 14.5 mA/cm² above the band gap of 2.00 eV, of which a film 500 nm thick on a mirror, with no reflection at its front, absorbs 9.1. With only the radiative loss of a perfect absorber with that gap, a film's efficiency would be 14.2%. That is as uncertain as the absorption near the edge.", "The shift exceeds the gap that it corrects, so the strength of the absorption near the edge is uncertain. Where that absorption is strong, the index is uncertain too, even at long wavelengths. In a magnet one shift for all transitions is crude, and those within an ion's own shell, which colour many such crystals, are missing.", "HSE06 can hold up moments and open a false gap in a compound of a 4d or 5d metal that is really a metal, as many ruthenates and molybdates are.", "The remaining notes are on the crystal's structure and ground state.", "Without a U, the gap in r²SCAN of a compound with moments on an open d shell can be several times too narrow.", "The ground state leaves out spin–orbit coupling, which is strong on Ru, and can change or remove the moments, and with them the order and any gap."]}, "run_times": {"this_property": ["HSE06 single point with band energies (32 atoms, 3×3×3 k-mesh, bands at 9 k-points, spin-polarised): 2.5 min on 16 vCPUs (AMD EPYC).", "r²SCAN single point with independent-particle optics, 2 runs (32 atoms, 96 k-points, spin-polarised): 53 s (1 k-point for the optics, 77 empty bands) and 66 min (131 empty bands) on 16 vCPUs (AMD EPYC).", "Together these used 19 vCPU-hours."]}}